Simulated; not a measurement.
{"formula": "V4RuGa", "space_group": "P4/mmm", "property": "magnetic ground state among collinear orders", "method": {"name": "r²SCAN", "program": "dft", "known_error": "On metals of V to Ni other than oxides and halides in our tests, it told rightly whether a magnet has a net moment or is an antiferromagnet in 82 of 96, made strong magnets' net moments 14% too large on average, and gave moments to 13 of 22 that have no magnetic order. Its competing phases and elements may have used any of our builds. Put on one zero, their energies agreed within 0.13 meV per atom in nine of ten, but about one magnetic run in fifty ended in another state."}, "notes": ["The moments are spins alone, and a site's is that within a sphere whose radius is about 0.4 of its atom's shortest bond.", "A label such as V1 counts that element's sites, in the structure's order.", "Plain r²SCAN's moments in the antiferromagnetic metals that we tested were about right where the measured ones are large, but 1 to 2 μB too high where those are about 2 μB or less. Plain r²SCAN also gives moments, small or large, to many metals that have no magnetic order."], "caution": "Some of these results are doubtful; see the notes after them.", "values": {"magnetic_order": "antiferromagnetic", "kind_of_order_is_decided_in_this_method": true, "net_moment_μB_per_formula_unit": 0.0, "site_moments_μB": {"V1": [1.33, -1.33], "V2": [0.08, -0.08]}, "list_of_orders": [{"order": "the ground state's order (spins opposed in none of the V1–V1 pairs at 3.02 Å, all at 3.12 Å and all at 5.85 Å)", "energy_meV_per_magnetic_atom": -112}, {"order": "spins opposed in none of the V1–V1 pairs at 3.02 Å, all at 3.12 Å and none at 5.85 Å", "energy_meV_per_magnetic_atom": -64}, {"order": "parallel spins (0.8 μB on V)", "energy_meV_per_magnetic_atom": 0}, {"order": "spins opposed in all of the V1–V1 pairs at 3.02 Å, all at 3.12 Å and all at 5.85 Å (0.5 μB on V)", "energy_meV_per_magnetic_atom": 19.6}]}, "structure": {"cell": {"a": 3.02, "c": 8.971}, "sites": [["V", "2g", 0, 0, 0.3263], ["V", "2h", 0.5, 0.5, 0.1687], ["Ru", "1a", 0, 0, 0], ["Ga", "1d", 0.5, 0.5, 0.5]], "relaxed_in": "r²SCAN", "starting_structure": "a calculated one from the Open Quantum Materials Database"}, "ground_state": {"method": "r²SCAN", "program": "dft", "energy_above_hull_meV_per_atom": 74}, "notes_on_the_results": {"notes": ["By their coarse meshes of k-points, the list's energies can be several meV off.", "Spins are parallel out to 3.02 Å, and opposed in all of the V1–V1 pairs at 3.12 Å and in none at 4.27 Å. The spins form alternating (001) layers, 3.1 to 5.9 Å apart.", "This is the lowest state found from 35 collinear starts. The list's distances and energies, per magnetic atom, are from rougher runs with fewer k-points, on one structure close to the final one. With the two compared states relaxed and with the full k-points, this state lies 103 meV per magnetic atom below parallel spins. The atoms that count as magnetic here are half of the V."]}}